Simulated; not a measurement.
{"formula": "Ta2O5", "space_group": "C2/c", "property": "point defect", "of": {"defect": "La on Ta's site"}, "method": {"name": "HSE06 supercell at one k-point, with the atoms relaxed from where r²SCAN left them after a search in PBEsol, and corrected for its size, with r²SCAN's changes of energy in a larger supercell of 168 atoms", "program": "VASP 6.6.1, with our DFT code for the band gap and the permittivities, and pydefect 0.10.1 for the correction", "known_error": "This sort of defect wasn't checked systematically, but donors' levels deeper than 0.1 eV were 0.3 eV from measured ones on average, and anion vacancies' 0.5 eV; those tests had no larger supercell and no relaxation in the hybrid. This method failed a later check on impurities of many sorts, though it would have passed without the cases in Ge. It missed 11 of 52 measured levels, and we allowed at most a fifth. With each missed one put at a band edge, it was off by 17% of the gap on average, and a guess of mid-gap by 24%. That leaves out 54 more, which it hadn't settled or hadn't been run for. Of the 33 in hosts other than Ge it missed 2, and was off by 9%, against that guess's 24%."}, "notes": ["Charges from +4 to −2 were calculated, in a supercell of 70 atoms whose images lie 9.7 Å apart. There, at one mean-value k-point, away from Γ, VASP relaxed 85 defect structures with PBEsol, and then, with r²SCAN, the best at each charge that the defect held. A relaxation stops, often at its first step in the second functional, once it is predicted to gain under 4 meV more in the first or 8 meV in the second, and that gain is counted. One that runs out of steps may have up to 50 meV left. The size correction (after Kumagai and Oba) uses a static permittivity of 20 to 47 by axis.", "The remaining notes are on the crystal's structure and ground state.", "In a wide-gap oxide of Ti, V, Nb, Ta, Mo or W, the gap in r²SCAN is typically 0 to 15% below the measured edge of absorption, by our tests."], "caution": "Some of these results are doubtful; see the notes after them.", "values": {"host_band_gap_eV": 4.7, "stable_charges": [4, 2, 0, -2], "further_charges_may_be_stable": true, "transition_levels": [{"charges": "+4/+2", "above_valence_band_eV": 0.73, "below_conduction_band_eV": 3.98}, {"charges": "+2/0", "above_valence_band_eV": 1.23, "below_conduction_band_eV": 3.47}, {"charges": "0/-2", "above_valence_band_eV": 1.68, "below_conduction_band_eV": 3.02}]}, "structure": {"cell": {"a": 12.82, "b": 4.867, "c": 5.534, "beta": 103.83}, "sites": [["Ta", "8f", 0.1403, 0.2463, 0.2653], ["O", "4e", 0, 0.1032, 0.25], ["O", "8f", 0.1103, 0.4452, 0.975], ["O", "8f", 0.2049, 0.0707, 0.6276]], "relaxed_in": "r²SCAN", "starting_structure": "a calculated one from the Open Quantum Materials Database"}, "ground_state": {"method": "r²SCAN", "program": "our DFT code", "energy_above_hull_meV_per_atom": 0, "magnetic_order": "none"}, "notes_on_the_results": {"notes": ["VASP then relaxed the perfect cell and eight of the defect's structures in HSE06, on the same lattice. The perfect cell's atoms moved by up to 0.04 Å, which gained 0.08 eV, and the defect's structures were given the same moves beforehand. The valence-band top is the perfect cell's highest level, moved by r²SCAN's step from its k-point to the true top. The gap of 4.70 eV is HSE06's by our DFT code on r²SCAN's structure, plus the 0.01 eV by which relaxing widened it at the cell's k-point. These values leave out spin–orbit coupling, which narrows the ground state's gap by 0.04 eV.", "With r²SCAN, VASP also relaxed the states that are stable or nearly so in a larger supercell, of 168 atoms whose images lie 12.8 Å apart, and corrected them likewise. That changed their energies by +0.52 eV at +4, +0.36 eV at +3, +0.38 eV at +2, +0.12 eV at +1, +0.12 eV at 0, +0.03 eV at −1 and +0.03 eV at −2. HSE06 wasn't run in that cell, and its energies at those charges are given the same changes. A still larger cell might move a level by up to as much again, either way.", "As the Fermi level rises through the gap, the defect's charge goes from +4 to +2, then 0, then −2. (+4/+2) lies 0.73 eV above the valence-band top and 3.98 eV below the conduction-band bottom. It takes more than one electron at once, but there the charge +3 lies 0.05 eV higher, so near that a negative U isn't shown. (+2/0) lies 1.23 eV above the valence-band top and 3.47 eV below the conduction-band bottom. It takes more than one electron at once (negative U), and there the charge +1 lies 0.49 eV higher. (0/−2) lies 1.68 eV above the valence-band top and 3.02 eV below the conduction-band bottom. It takes more than one electron at once (negative U), and there the charge −1 lies 0.49 eV higher.", "Counting from the valence-band top, the study from r²SCAN's energies, in HSE06's gap of 4.69 eV on r²SCAN's structure, has (+4/+2) at 0.61 eV; (+2/0) at 1.15 eV; (0/−2) at 1.59 eV.", "At a charge of −2, it has 6 O at 2.19 to 2.52 Å, where Ta had 6 O at 1.83 to 2.15 Å. At a charge of 0, it has 6 O at 2.24 to 2.66 Å, where Ta had 6 O at 1.83 to 2.15 Å, and lies 0.5 Å off the site, and one O atom has moved 1.2 Å away from the defect's site, and two O have formed a bond of 1.46 Å. At a charge of +2, it has 5 O at 2.23 to 2.67 Å, where Ta had 6 O at 1.83 to 2.15 Å (of which 1 O is now 3.03 Å away), and lies 0.5 Å off the site, and one O atom has moved 1.9 Å away from the defect's site, and two O have formed a bond of 1.40 Å. At a charge of +4, it has 4 O at 2.22 to 2.50 Å, where Ta had 6 O at 1.83 to 2.15 Å (of which 2 O are now 2.79 to 3.00 Å away), and lies 0.6 Å off the site, and 2 O atoms have moved 1.2 to 1.6 Å off their sites, and two O have formed a bond of 1.42 Å.", "The defect's own relaxation in HSE06 gained 0.12 eV at +4, 0.69 eV at +3, 0.13 eV at +2, 0.24 eV at +1, 0.04 eV at 0, 0.02 eV at −1 and 0.01 eV at −2.", "The following capture's numbers are only for information, and aren't settled, since one of its two states isn't counted as stable. At a charge of 0 the defect can capture an electron from the conduction-band bottom, which frees 2.54 eV. Its luminescence isn't settled, since with the atoms held the charge of −1 didn't stay on the defect, so these numbers are only for information. The atoms then move, by 4.8 amu^½ Å in mass-weighted distance, and give 2.61 eV to phonons, which is more than that, so it gives off no light. Of that relaxation, 0.17 eV is the correction for the cell's size, mostly for the ions' polarisation beyond it. The motion and its forces are only those within the cell. By the forces that set off that motion, the phonons' mean energy is 9 meV, and so the Huang–Rhys factor is 297. The two states' parabolas cross 0.00 eV up, which is the classical barrier to capture without light. Any error in HSE06's gap passes into these energies. This capture is at the level (0/−1), 2.17 eV above the valence-band top and 2.54 eV below the conduction-band bottom. That isn't among the levels above, since the state at a charge of −1 misses being stable by 0.49 eV where it comes nearest. In that state, with one unpaired electron and 83% of the atoms' spin on two O, it has 6 O at 2.24 to 2.54 Å, where Ta had 6 O at 1.83 to 2.15 Å, and lies 0.3 Å off the site, and one O atom has moved 0.8 Å away from the defect's site.", "At a charge of 0 at least one starting structure didn't settle, or rearranged the whole cell, and is left out. Where La has a partly filled d or f shell, its levels are less sure, since its starting structures and spins come from semilocal functionals, and a hybrid too can misplace such a shell.", "This La has no valence electron left to give once the defect's charge is −2, so at 0, +2 and +4 the further holes are on the host's atoms. Only the nearest neighbours are listed, so longer bonds may be left out.", "In the study in r²SCAN, the last hole at a charge of +4 is bound hardly more deeply, if at all, than one that traps itself in the perfect crystal, which gains 0.51 eV with its self-interaction avoided. So it may belong or pass to the host, and that charge may not be stable. In such a compound of Ta, HSE06's gap may be too wide as well as too narrow, and the levels' depths err with it.", "The functionals r²SCAN, HSE06 and DD-RSH-CAM agree that this defect can turn positive (a donor level) or negative (an acceptor level), but not on its charges: in r²SCAN and HSE06 it is stable at a charge of +4, +2, 0 and −2; in DD-RSH-CAM at +4, +3, +2, 0 and −2. A level counts here however deep it is, and needn't dope the crystal. Further charges may be stable in HSE06. Of the levels that can be compared, (+2/0) differs most: r²SCAN, HSE06 and DD-RSH-CAM put it 25%, 26% and 34% of the way up their gaps, and differ by 9% of the gap. These results aren't independent: each hybrid starts from r²SCAN's structures and spins and tries no other charge, and r²SCAN takes HSE06's band edges.", "Across a series of dopants on Ta's site in this crystal, r²SCAN, HSE06 and DD-RSH-CAM mostly agree on the trend of the levels that all three give as values. Among 12 dopants, 37 pairs of those levels have the same charges and lie at least 5% of the gap apart in some functional, and all three put 31 of these pairs in the same order. That leaves out any level that one of them doesn't settle, on which they may agree less. On whether a dopant can turn positive, negative, both or neither anywhere in the gap, they agree for 11 of the 12 whose stable charges all three give."]}, "run_times": {"this_property": ["Our DFT code, r²SCAN single point (14 atoms, 60 k-points): 4 s on 4 vCPUs (AMD EPYC).", "Our DFT code, HSE06 single point with band energies (14 atoms, 36 k-points, bands at 7 k-points): 61 s on 16 vCPUs (AMD EPYC).", "Our DFT code, r²SCAN single point with band energies (14 atoms, 120 k-points, bands at 4 k-points): 8 s on 4 vCPUs (AMD EPYC).", "Our DFT code, r²SCAN DFPT Γ-point phonons, permittivity and Born charges with their ground state (14 atoms, 60 k-points, further k-points of its own for the field's response): 23 s on 16 vCPUs (AMD EPYC).", "pydefect, finite-size charge corrections, 92 runs: 2 to 5 s each on 4 vCPUs, summing to 3.7 min.", "Its runs, timed or not, include those on the perfect crystal, and the semilocal search for the defect's structures."]}}